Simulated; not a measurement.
{"formula": "TlSnPS4", "space_group": "Pna2_1", "property": "electric field gradients and quadrupole couplings", "method": {"name": "r²SCAN+rVV10", "program": "dft", "known_error": "In our tests on 74 crystals, 83 quadrupole couplings of various elements lay typically 10% from the measured ones, and within 25% four times in five, though small ones can be far off."}, "notes": ["The gradients are for atoms at rest. Vzz is the tensor's principal value of largest size. A coupling is the size of eQVzz/h, for the isotope's tabulated quadrupole moment Q (Stone, IAEA, INDC(NDS)-0833, 2021). A site's number counts its element's sites in the structure's order.", "Spin–orbit coupling is left out, which can move the gradients at and beside Tl and Sn. In our tests it moved some heavy elements' by next to nothing, and Bi's in Bi₂Se₃ by over half.", "We haven't compared a gradient at Tl with measurement, so the known error doesn't cover it.", "The remaining notes are on the crystal's structure and ground state.", "The gap in r²SCAN+rVV10 is typically 20 to 30% too narrow, by our tests.", "With spin–orbit coupling a gap in r²SCAN+rVV10 is usually too narrow, so it needn't be nearer the real one than the gap without."], "values": {"sites": {"Tl": {"Vzz_1e21_V_per_m2": 6.89, "asymmetry": 0.69}, "Sn": {"Vzz_1e21_V_per_m2": -7.15, "asymmetry": 0.3}, "P": {"Vzz_1e21_V_per_m2": 1.04, "asymmetry": 0.78}, "S1": {"Vzz_1e21_V_per_m2": 15.8, "asymmetry": 0.54, "Vzz_axis": "towards a neighbouring P", "isotope": "33S", "quadrupole_coupling_size_MHz": 26.5, "highest_NQR_line_MHz": 13.9}, "S2": {"Vzz_1e21_V_per_m2": 15.7, "asymmetry": 0.41, "Vzz_axis": "towards a neighbouring P", "isotope": "33S", "quadrupole_coupling_size_MHz": 26.3, "highest_NQR_line_MHz": 13.5}, "S3": {"Vzz_1e21_V_per_m2": 15.7, "asymmetry": 0.23, "Vzz_axis": "towards a neighbouring P", "isotope": "33S", "quadrupole_coupling_size_MHz": 26.4, "highest_NQR_line_MHz": 13.3}, "S4": {"Vzz_1e21_V_per_m2": 15.6, "asymmetry": 0.41, "Vzz_axis": "towards a neighbouring P", "isotope": "33S", "quadrupole_coupling_size_MHz": 26.1, "highest_NQR_line_MHz": 13.4}}}, "structure": {"cell": {"a": 11.819, "b": 8.809, "c": 6.629}, "sites": [["Tl", "4a", 0.1038, 0.1349, 0], ["Sn", "4a", 0.1312, 0.6176, 0.0454], ["P", "4a", 0.1588, 0.3729, 0.4798], ["S", "4a", 0.0463, 0.1947, 0.4943], ["S", "4a", 0.07, 0.5736, 0.4576], ["S", "4a", 0.2374, 0.849, 0.7389], ["S", "4a", 0.2426, 0.8706, 0.2331]], "relaxed_in": "r²SCAN+rVV10", "starting_structure": "a calculated one from the Materials Project"}, "ground_state": {"method": "r²SCAN+rVV10", "program": "dft", "energy_above_hull_meV_per_atom": 2, "magnetic_order": "none"}, "notes_on_the_results": {"notes": ["By Löwdin's projections, S1's p orbital along the axis of Vzz holds 1.21 electrons, and the two across it 1.66 each on average; S2's p orbital along the axis of Vzz holds 1.21 electrons, and the two across it 1.67 each on average; S3's p orbital along the axis of Vzz holds 1.20 electrons, and the two across it 1.66 each on average. These counts move charge from anions to cations, so they compare only between sites with like neighbours, and to about 0.03 electron. In our tests such counts followed large changes of a gradient, but not always those of about 10%."]}, "run_times": {"this_property": ["r²SCAN+rVV10 single point with electric field gradients (28 atoms, 72 k-points): 28 s on 16 vCPUs (AMD EPYC).", "r²SCAN+rVV10 single point (28 atoms, 72 k-points): 45 s on 16 vCPUs (AMD EPYC).", "Together these used 19 vCPU-minutes."]}}